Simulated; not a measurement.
{"formula": "CaHg2", "space_group": "P6/mmm", "property": "electron–phonon coupling and superconductivity", "method": {"name": "Harmonic phonons and their coupling to the electrons by linear response in r²SCAN, without spin–orbit coupling, and then the isotropic Eliashberg equations, with an assumed μ* of 0.13, the conventional value (arXiv:cond-mat/9604124), which we take at the phonons' root mean square energy", "program": "dft", "known_error": "In our tests on 39 superconductors it gave 0.3 to 5.5 times the measured transition temperature, and typically 1.3 times, on 20 its λ was typically 1.5 times the value inferred from experiment, and a few metals that hardly superconduct, or don't, got transitions of up to 12 K."}, "notes": ["The mesh of phonons stands for a supercell 14 Å wide. The electrons' smearing of 0.4 eV, with which the phonons were calculated, can hide a weak charge-density wave. For the sums over the Fermi surface, the phonons and their coupling were interpolated onto a much denser mesh.", "Spin–orbit coupling is left out, which may matter with Hg.", "Our own script gets the gap at 0 K, which is Δ and not 2Δ, from the isotropic transition by Mitrović's fit, the coherence length from that gap, and the penetration depth from λ and the plasma energy, as means over directions for a crystal without defects."], "caution": "Some of these results are doubtful; see the notes after them.", "structure": {"cell": {"a": 4.94, "c": 3.576}, "sites": [["Ca", "1a", 0, 0, 0], ["Hg", "2d", "1/3", "2/3", 0.5]], "relaxed_in": "r²SCAN", "starting_structure": "a calculated one from the Materials Project"}, "values": {"electron_phonon_coupling_lambda": 0.48, "lambda_by_the_element_that_moves": {"Ca": 0.09, "Hg": 0.39}, "three_lowest_branches_share_of_lambda_percent": 65, "most_strongly_coupled_share_of_the_zone_that_gives_half_of_lambda_percent": 44, "superconducting_temperature_K": 0.32, "superconducting_temperature_at_other_mu_star_K": {"0.10": 0.58, "0.16": 0.16}, "superconducting_temperature_anisotropic_K": 0.64, "superconducting_temperature_by_mcmillans_formula_K": 0.39, "superconducting_temperature_by_allen_and_dynes_formula_K": 0.39, "superconducting_gap_meV": 0.049, "london_penetration_depth_nm": 46, "coherence_length_nm": 2300, "sommerfeld_coefficient_with_phonon_enhancement_mJ_per_K2_per_mol_of_formula_units": 4.4, "states_of_both_spins_at_fermi_level_per_eV_per_atom": 0.42, "plasma_energy_eV": 5.2, "root_mean_square_fermi_speed_1e6_m_per_s": 0.8, "coupling_weighted_logarithmic_mean_phonon_energy_meV": 5.9, "coupling_weighted_root_mean_square_phonon_energy_meV": 9.1, "lambda_times_mean_square_phonon_energy_meV2": 40, "phonon_energy_below_which_half_of_lambda_lies_meV": 4.7, "highest_phonon_energy_meV": 25}, "ground_state": {"method": "r²SCAN", "program": "dft", "energy_above_hull_meV_per_atom": 0, "magnetic_order": "none"}, "notes_on_the_results": {"notes": ["The anisotropic transition temperature is from equations that let the gap vary over the Fermi surface, and follow the density of states away from the Fermi level. At a quarter of that temperature, the middle 90% of the states at the Fermi level have gaps of 0.036 to 0.131 meV, a spread of 129% of their mean. With a transition under 1 K, that spread is unsure, and isn't among the values.", "With an eighth of the points on the mesh for the Fermi surface, λ comes out 3% higher, and the transition within 0.1 K. The full mesh's density of states is within 3% of the converged one. The phonons' own mesh wasn't refined. At q = (0.5, 0, 0) and q = (0.5, 0, 0.5) in the reciprocal axes of the cell that is given, where a distortion would double the primitive cell, the phonons are merely interpolated, so an instability there could be missed."]}, "run_times": {"this_property": ["r²SCAN single point (3 atoms, 175 k-points): 5 s on 4 vCPUs (AMD EPYC).", "r²SCAN relaxation (3 atoms, 704 k-points, 5 steps): 10 s on 4 vCPUs (AMD EPYC).", "r²SCAN relaxation (3 atoms, 3,724 k-points, 5 steps): 8 s on 16 vCPUs (AMD EPYC).", "r²SCAN DFPT electron–phonon coupling with its ground state, Boltzmann resistivity and Eliashberg equations (3 atoms, 288 k-points, 36-point q-mesh, 7,776-point fine k- and q-mesh): 2.7 min on 16 vCPUs (AMD EPYC).", "Together these used 47 vCPU-minutes."]}}